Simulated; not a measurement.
{"formula": "WGe2", "space_group": "I4/mmm", "property": "dilute substitutional solute", "of": {"solute": "La"}, "method": {"name": "r²SCAN supercell, relaxed in a fixed cell and corrected for its strain", "program": "dft", "known_error": "In pure non-magnetic metals, plain r²SCAN missed 22 measured heats of solution by 0.13 eV on average and up to 0.5, 32 changes of volume by 0.6 Å³ and up to 3.8, with transition metals' the worst, and 18 bindings with a vacancy by 0.07 eV and up to 0.2, and all three heats at saturation were 0.3 to 0.7 eV too high; no compound was checked."}, "notes": ["One atom of La took the place of one of W or Ge in a supercell of 48 atoms that repeats every 9.4 Å, and the atoms were relaxed in the fixed cell. Each of two unlike sites was calculated.", "The values leave out spin–orbit coupling.", "The remaining notes are on the crystal's structure and ground state.", "The measured crystal that matches it was made under high pressure, and may be only metastable at normal pressure.", "A real form can lie above another if it is made at high pressure or temperature. DFT can also misrank two forms, as r²SCAN puts rutile above anatase, and hcp Co above bcc."], "caution": "The crystal's structure or ground state is in some doubt; see the notes after the results.", "values": {"replaces": "W", "heat_of_solution_from_its_element_eV": 2.47, "chemical_potential_of_the_replaced_atom_for_that_heat_from_its_element_eV": 0.0, "heat_of_solution_at_saturation_eV": 4.76, "change_of_volume_Å3_per_solute_atom": 23.4}, "structure": {"cell": {"a": 3.323, "c": 8.179}, "sites": [["W", "2a", 0, 0, 0], ["Ge", "4e", 0, 0, 0.3377]], "relaxed_in": "r²SCAN", "starting_structure": "a calculated one from the Materials Project"}, "ground_state": {"method": "r²SCAN", "program": "dft", "energy_above_hull_meV_per_atom": 127, "magnetic_order": "none"}, "notes_on_the_results": {"notes": ["Its heat of solution on W is 2.47 eV, counted from double hcp La (space group P6_3/mmc). By these energies the host lies above a mixture of other phases, and so can't grow in equilibrium. The conditions that those would set stand in for its growth, with a chemical potential, counted from the element at 0 K, of 0.00 eV for W. The heat would be 2.92 eV on Ge. At saturation the heat on W is 4.76 eV, with chemical potentials, counted from the elements at 0 K, of −2.29 eV for La and 0.00 eV for W, in equilibrium with elemental Ge, elemental W and solid La₆Ge₁₁ from the Materials Project. The higher the heat at saturation, the less dissolves. The host lies 127 meV per atom above its competing phases of other formulas, and is taken as level with them for the chemical potentials, which is a convention: setting them by the host and some of those phases could move a heat by many times that much.", "With the La on W, relaxing moves the nearest atoms: 10 Ge by 0.12 Å outwards on average. The La stays on the site, and as nearest neighbours has 10 Ge at 2.83 to 2.87 Å and 4 W at 3.36 Å. By the cell's stress and the host's bulk modulus, each atom of La would swell the crystal by 23.4 Å³, or 156% of a mean atom's volume. For the fixed cell's strain, 0.30 eV has been taken off its energy there. For a large misfit, larger cells changed the heats by up to 0.2 eV in our three tests, and may change them by more. This state has no moments, and no run started with one on the solute.", "On Ge the La would change the volume by +20.7 Å³, and has 5 W at 2.80 to 2.96 Å and 9 Ge at 2.84 to 3.29 Å.", "No site between the atoms was calculated. Each cell was relaxed again after the La had been pushed 0.3 Å off its place, so that no symmetry could hold it. That gained no more than 0.02 eV. A lower form may still have been missed. Zero-point motion and the entropy of vibrations are left out.", "The remaining notes are on the crystal's structure and ground state.", "Another structure of this formula, one from the Materials Project in space group Pnma, lies 58 meV per atom below the crystal."]}, "run_times": {"this_property": ["Choice of a supercell: 2 s on 16 vCPUs (AMD EPYC).", "r²SCAN single point (3 atoms, 3,200 k-points): 13 s on 4 vCPUs (AMD EPYC).", "r²SCAN single point, 2 runs (3 atoms, 3,200 k-points): 13 s each on 4 vCPUs (Intel Xeon).", "r²SCAN single point, 4 runs (48 atoms): from 15 s (3×3×3 k-mesh, spin-polarised) to 2.1 min (200 k-points) on 16 vCPUs, summing to 4.5 min.", "r²SCAN relaxation in a fixed cell, 6 runs (48 atoms, 3×3×3 k-mesh): from 26 s (4 steps) to 2.5 min (6 steps) on 16 vCPUs (Intel Xeon), summing to 7.4 min.", "Together these used 3.2 vCPU-hours.", "Its runs, timed or not, include those on the perfect crystal, but not any shared ones behind its elements' energies and its competing phases."]}}